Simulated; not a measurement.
{"series": "Single impacts of Ar at 35 eV on amorphous SiO₂ with 1.4 free OH per nm², along the normal", "what_changes": "the aim", "about": "These values are gathered from the members' own records, and the series may have further members that aren't given here. A pair of members is compared in the methods that have both. The methods disagree on it if two put it in opposite orders, each by more than any stated margin, and it's otherwise too close to tell if one is within that margin. Signs are counted likewise. A percentage is null where the mean size is within the margin. Agreement between methods doesn't show that they're right.", "quantities": [{"quantity": "the projectile's greatest depth beneath the host's highest atom, in Å", "methods_and_checks": ["Each value is from one trajectory of a neutral atom into a slab at rest, by Born–Oppenheimer dynamics in VASP in the functional that is named. It hasn't been checked against measurements."], "members": [{"member": "a point 0.1 Å from the highest Si atom", "note": "Its own record lists a doubt.", "r²SCAN": -0.22}, {"member": "a point 0.1 Å from the middle of the widest gap between the top atoms", "note": "In PBEsol and RPBE it goes right through the slab, as it might yet have in r²SCAN. The run in r²SCAN was stopped early, at 334 fs. Its own record lists a doubt."}, {"member": "point 1 of an evenly scattered sequence", "note": "Its own record lists a doubt.", "r²SCAN": 3.67}]}, {"quantity": "the greatest kinetic energy of any of the slab's atoms, in eV", "methods_and_checks": ["Each value is from one trajectory of a neutral atom into a slab at rest, by Born–Oppenheimer dynamics in VASP in the functional that is named. It hasn't been checked against measurements."], "members": [{"member": "a point 0.1 Å from the highest Si atom", "note": "Its own record lists a doubt.", "r²SCAN": 7.66}, {"member": "a point 0.1 Å from the middle of the widest gap between the top atoms", "note": "The run in r²SCAN was stopped early, at 334 fs. Its own record lists a doubt.", "PBEsol": 12.1, "RPBE": 12.11}, {"member": "point 1 of an evenly scattered sequence", "note": "Its own record lists a doubt.", "r²SCAN": 17.12}]}, {"quantity": "the potential energy at the step with the greatest force on the projectile, in eV", "methods_and_checks": ["Single points in VASP on structures from one r²SCAN trajectory for each member, counted from the slab at rest and the projectile far away. All the methods share those structures, and what an impact leaves is partly chance, so their agreement doesn't make a jump between members a trend. No such energy has been checked against a measurement."], "members": [{"member": "a point 0.1 Å from the highest Si atom", "note": "Its own record lists a doubt.", "r²SCAN": 16.41, "r²SCAN+rVV10": 16.29, "PBEsol": 15.74, "RPBE": 16.98}, {"member": "a point 0.1 Å from the middle of the widest gap between the top atoms", "note": "The run in r²SCAN was stopped early, at 334 fs. Its own record lists a doubt."}, {"member": "point 1 of an evenly scattered sequence", "note": "Its own record lists a doubt.", "r²SCAN": 11.61, "r²SCAN+rVV10": 11.5, "PBEsol": 10.98, "RPBE": 11.92}], "agreement": {"margin": 0.2, "all methods": {"on_each_member's_sign": {"agree": 2, "disagree": 0}, "on_each_pair's_order": {"agree": 1, "disagree": 0}}, "r²SCAN+rVV10 against r²SCAN": {"on_each_member's_sign": {"agree": 2, "disagree": 0}, "on_each_pair's_order": {"agree": 1, "disagree": 0}, "mean_difference": -0.115, "mean_absolute_difference_as_percent_of_the_mean_size": 0.8, "mean_absolute_difference_in_changes_between_members_as_percent_of_their_mean_size": 0.2}, "PBEsol against r²SCAN": {"on_each_member's_sign": {"agree": 2, "disagree": 0}, "on_each_pair's_order": {"agree": 1, "disagree": 0}, "mean_difference": -0.65, "mean_absolute_difference_as_percent_of_the_mean_size": 4.6, "mean_absolute_difference_in_changes_between_members_as_percent_of_their_mean_size": 0.8}, "RPBE against r²SCAN": {"on_each_member's_sign": {"agree": 2, "disagree": 0}, "on_each_pair's_order": {"agree": 1, "disagree": 0}, "mean_difference": 0.44, "mean_absolute_difference_as_percent_of_the_mean_size": 3.1, "mean_absolute_difference_in_changes_between_members_as_percent_of_their_mean_size": 5.4}}}, {"quantity": "the lasting energy of the relaxed slab and of all that left it, in eV", "methods_and_checks": ["Single points in VASP on structures from one r²SCAN trajectory for each member, counted from the slab at rest and the projectile far away. All the methods share those structures, and what an impact leaves is partly chance, so their agreement doesn't make a jump between members a trend. No such energy has been checked against a measurement. The periodic cells are small, which can change what leaves and the damage. Such cells were tested against much larger ones with Ar, on a learned potential. Where either cell lost an atom off its top, both lost as many in about 70%. The counts of broken bonds differed by 28% of their mean. Bonds are judged by distance."], "members": [{"member": "a point 0.1 Å from the highest Si atom", "note": "Its own record lists a doubt.", "r²SCAN": 2.65, "r²SCAN+rVV10": 2.57, "PBEsol": 2.66, "RPBE": 2.92}, {"member": "a point 0.1 Å from the middle of the widest gap between the top atoms", "note": "The computing time ran out before the impact was over, so the slab wasn't relaxed. The run in r²SCAN was stopped early, at 334 fs. Its own record lists a doubt."}, {"member": "point 1 of an evenly scattered sequence", "note": "Its own record lists a doubt.", "r²SCAN": 2.74, "r²SCAN+rVV10": 2.51, "PBEsol": 2.4, "RPBE": 3.12}], "agreement": {"margin": 0.3, "all methods": {"on_each_member's_sign": {"agree": 2, "disagree": 0}, "on_each_pair's_order": {"agree": 0, "disagree": 0, "too_close_to_tell": 1}}, "r²SCAN+rVV10 against r²SCAN": {"on_each_member's_sign": {"agree": 2, "disagree": 0}, "on_each_pair's_order": {"agree": 0, "disagree": 0, "too_close_to_tell": 1}, "mean_difference": -0.155, "mean_absolute_difference_as_percent_of_the_mean_size": 5.8, "mean_absolute_difference_in_changes_between_members_as_percent_of_their_mean_size": null}, "PBEsol against r²SCAN": {"on_each_member's_sign": {"agree": 2, "disagree": 0}, "on_each_pair's_order": {"agree": 0, "disagree": 0, "too_close_to_tell": 1}, "mean_difference": -0.165, "mean_absolute_difference_as_percent_of_the_mean_size": 6.5, "mean_absolute_difference_in_changes_between_members_as_percent_of_their_mean_size": null}, "RPBE against r²SCAN": {"on_each_member's_sign": {"agree": 2, "disagree": 0}, "on_each_pair's_order": {"agree": 0, "disagree": 0, "too_close_to_tell": 1}, "mean_difference": 0.325, "mean_absolute_difference_as_percent_of_the_mean_size": 12.1, "mean_absolute_difference_in_changes_between_members_as_percent_of_their_mean_size": null}}}]}